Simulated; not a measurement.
{"formula": "TaB2", "space_group": "I4_1/amd", "property": "optical response and colour of a metal", "method": {"name": "r²SCAN", "program": "dft", "known_error": "In our tests on 21 metals, its reflectance near 633 nm missed the measured one by 4 percentage points in the median, but by 19 to 28 in copper, TiN and AuAl₂, and in an earlier test by 38 in VN."}, "notes": ["The spectrum is that of independent particles, without local fields or spin–orbit coupling. The free electrons' damping isn't calculated, but taken as 0.1 eV. The transitions between bands are smeared by 0.1 eV, and their lifetimes, which would smooth peaks and dips, are left out.", "A reflectance is a flat surface's at normal incidence, and the colour is that of its mirror reflection in daylight. They and ε are means over polarisations. The film is free-standing and has that mean ε, and the sunlight is AM1.5G. The sphere is far smaller than the wavelength, and a value for a range is a mean over photon energy.", "The lowest plasmon is taken as the first energy at which ε₁ rises through zero with an ε₂ under 2, or under 5 if that zero is sharp."], "caution": "The crystal's structure or ground state is in some doubt; see the notes after the results.", "structure": {"origin_choice": 2, "cell": {"a": 3.189, "c": 10.739}, "sites": [["Ta", "4a", 0, 0.75, 0.125], ["B", "8e", 0, 0.25, 0.2917]], "relaxed_in": "r²SCAN", "starting_structure": "a calculated one from the Alexandria database"}, "values": {"unscreened_plasma_energy_of_free_electrons_eV": 8.92, "least_unscreened_plasma_energy_over_polarisations_eV": 8.48, "polarisation_of_plasmon_and_onset": "none, as they are those of the mean ε", "lowest_plasmon_eV": null, "interband_onset_eV": null, "reflectance_percent": {"450 nm": 72, "550 nm": 81, "633 nm": 80, "650 nm": 80}, "permittivity_at_633_nm": {"ε1": -26, "ε2": 19}, "interband_ε2": {"0.5 eV": 68, "0.75 eV": 51, "1 eV": 41, "1.25 eV": 35, "1.5 eV": 28, "2 eV": 17, "3 eV": 5.5, "5 eV": 9.5}, "plasmonic_quality_−ε1/ε2_at_633_nm": 1.3, "colour_CIELAB": {"L*": 92, "a*": -2, "b*": 7, "C*": 7}, "sunlight_absorbed_by_an_opaque_piece_percent": 20, "daylight_through_a_10_nm_film_percent": 23, "width_of_hyperbolic_range_eV": 0.0, "absorption_of_a_small_sphere_in_water_um2_per_um3": {"400 to 700 nm": 18, "700 to 1350 nm": 2.0}, "mean_interband_ε2_from_800_to_2500_nm": 43}, "ground_state": {"method": "r²SCAN", "program": "dft", "energy_above_hull_meV_per_atom": 75, "magnetic_order": "none"}, "notes_on_the_results": {"notes": ["The free electrons' plasma energy is 8.92 eV (9.1 across c and 8.5 along c). The mean ε₁ first rises through zero at 3.61 eV, but with an ε₂ of 5.1 that is too damped to count as a plasmon. The mean ε has no plasmon up to 24 eV.", "The mean ε₂ of the transitions between bands is already over 1 at 0.3 eV, the lowest energy that is looked at, so no onset is given.", "At 633 nm, depending on the polarisation, it reflects 83% across c and 76% along c, a contrast of 6 points by the unrounded values.", "Between 0.5 and 5 eV, a small sphere of it in water absorbs with its most prominent peak at 3.36 eV, where its cross-section for each volume is 61 μm² per μm³ and ε is −3.3 + 5.7i for the polarisation that absorbs most. The sphere's plasmon needs ε₁ near −3.5 and a small ε₂.", "From 3.44 eV to 3.69 eV, ε₁ is negative for one polarisation and positive for another, and that is the widest of several such stretches. But to count as hyperbolic it has to be larger in size than ε₂ in both, and no such range is 0.05 eV wide. Within that stretch it comes nearest at 3.56 eV, where ε is −1.4 + 5.3i across c and 1.2 + 4.8i along c.", "The remaining notes are on the crystal's structure and ground state.", "Another structure of this formula, a measured one (COD 1510838) in space group P6/mmm, lies 11 meV per atom below the crystal."]}, "run_times": {"this_property": ["r²SCAN single point with independent-particle optics (6 atoms, 1,125 k-points, 30 empty bands): 1.7 min on 4 vCPUs (AMD EPYC)."]}}